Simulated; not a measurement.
{"formula": "Ga2O3", "space_group": "R-3c", "property": "a dopant's or impurity's charge states, levels and formation energy", "of": {"defect": "interstitial Ni"}, "series": ["Guests between the atoms in Ga2O3 (R-3c)", "Ni between the atoms in different crystals"], "results": {"r²SCAN": {"method": {"name": "r²SCAN supercell at one k-point, searched from several starting structures in PBEsol, corrected for its size, and set against HSE06's band edges", "program": "VASP 6.6.1 for the supercells and the alignment of the band edges, and our DFT code for the host's permittivities, gap in HSE06 and competing phases, with our own scripts for the search, the relaxations and the size correction", "known_error": "As it's run here, against 10 measured levels of interstitials (all in Si or Ge), this method was 0.08 eV off on average, or 7% of the gap (18% at worst), where guessing mid-gap is 27% off. Any that it didn't find in the gap (2) count as at its edge. That passed our mark. The tests of the method as it's run here weren't blind: the calculation, and our rules for which values count, were refined after results on those cases had been seen, though nothing was fitted to them. Formation energies were checked only for 8 interstitial 3d metals in Si, and were 0.43 eV (16%) from measured ones on average, and mostly too low.", "formation_energies": "They are VASP's, and aren't shifted to our DFT code's, since no repeat in that code gave one. Only one of the host's elements is set by our DFT code's formation energy of the host. VASP's PAW files here are lighter, and on 247 binary compounds such files' formation energies differed from our DFT code's by 2% on average, but by up to 0.6 eV an ion in oxides."}, "values": {"stable_charges": null, "transition_levels": null, "formation_energy_with_fermi_level_at_valence_band_top_eV": null, "formation_energy_with_fermi_level_in_mid_gap_eV": null}}, "HSE06": {"method": {"name": "HSE06 supercell at one k-point, with the atoms relaxed from where r²SCAN left them after a search in PBEsol, and corrected for its size", "program": "Our DFT code, after the semilocal runs in VASP 6.6.1, with our own scripts for the search, the relaxations and the size correction", "known_error": "As it's run here, against 9 measured levels of interstitials (all in Si or Ge), this method was 0.13 eV off on average, or 12% of the gap (28% at worst), where guessing mid-gap is 26% off. Any that it didn't find in the gap (2) count as at its edge. That missed our pass mark, since it lacked over a fifth of the levels. It gave no value for 1 more. The tests of the method as it's run here weren't blind: the calculation, and our rules for which values count, were refined after results on those cases had been seen, though nothing was fitted to them."}, "values": {"stable_charges": null, "transition_levels": null}}, "DD-RSH-CAM": {"method": {"name": "DD-RSH-CAM supercell at one k-point, with the atoms relaxed from where r²SCAN left them after a search in PBEsol, and corrected for its size", "program": "Our DFT code, after the semilocal runs in VASP 6.6.1, with our own scripts for the search, the relaxations and the size correction", "known_error": "As it's run here, against 9 measured levels of interstitials (all in Si or Ge), this method was 0.23 eV off on average, or 20% of the gap (54% at worst), and mostly too high, where guessing mid-gap is 26% off. Any that it didn't find in the gap (2) count as at its edge. That missed our pass mark, since it lacked over a fifth of the levels. It gave no value for 1 more. The tests of the method as it's run here weren't blind: the calculation, and our rules for which values count, were refined after results on those cases had been seen, though nothing was fitted to them."}, "values": {"stable_charges": null, "transition_levels": null}}}, "agreement": "No functional gave this defect settled charges or levels, so there are none to compare.", "explaining_quantities": {"about": "These are for the first supercell, and the charges that came out stable, except those whose energy is only an estimate. Each functional relaxes from the last one's structure, and stops once it's predicted to gain under 8 meV more (16 in r²SCAN, after its first step), so distances may be a few hundredths of an Å off its own minimum, or still the last one's. One k-point can split bonds that should be equal, by as much as 6% for a soft centre in a narrow gap, and so a splitting of that size doesn't show a real distortion. A guest's move off its site may be false too. Orbitals are Kohn–Sham ones at the supercell's one k-point, which misses the band edges, and count from that functional's own valence-band top with no correction for the cell's charge, so they aren't transition levels. The nearest atoms needn't all be bonded.", "host_band_edges_on_r²SCAN's_structure_with_the_mean_potentials_aligned": {"r²SCAN": {"valence_band_top_eV": 0.0, "conduction_band_bottom_eV": 3.54}, "HSE06": {"valence_band_top_eV": -0.8, "conduction_band_bottom_eV": 3.83}}, "r²SCAN": {"moments_and_shares": "within VASP's atomic spheres", "by_charge": {"+4": {"is_settled": false, "nearest_atoms_Å": {"O": [1.87, 1.87, 1.87, 1.87, 1.87, 1.87]}, "largest_move_of_a_host_atom_Å": 0.44, "the_cell's_moment_μB": 0, "highest_filled_orbital": {"eV": -0.19, "percent_on_the_guest": 1}, "lowest_empty_orbital": {"eV": 1.54, "percent_on_the_guest": 54}}, "+3": {"is_settled": false, "nearest_atoms_Å": {"O": [1.88, 1.88, 1.92, 1.92, 2.02, 2.03]}, "largest_move_of_a_host_atom_Å": 0.4, "the_cell's_moment_μB": 1, "moment_on_the_guest_μB": 0.81, "highest_filled_orbital": {"eV": 0.71, "percent_on_the_guest": 45}, "lowest_empty_orbital": {"eV": 1.51, "percent_on_the_guest": 53}}, "+2": {"is_settled": false, "nearest_atoms_Å": {"O": [2.02, 2.02, 2.02, 2.02, 2.02, 2.02], "Ga": [2.31, 2.31]}, "largest_move_of_a_host_atom_Å": 0.37, "the_cell's_moment_μB": 2, "moment_on_the_guest_μB": 1.56, "highest_filled_orbital": {"eV": 0.81, "percent_on_the_guest": 46}, "lowest_empty_orbital": {"eV": 3.98, "percent_on_the_guest": 80}}, "+1": {"is_settled": false, "nearest_atoms_Å": {"O": [2.02, 2.02, 2.07, 2.08, 2.18, 2.29], "Ga": [2.21, 2.25]}, "largest_move_of_a_host_atom_Å": 0.3, "the_cell's_moment_μB": 1, "moment_on_the_guest_μB": 0.92, "highest_filled_orbital": {"eV": 3.88, "percent_on_the_guest": 82}, "lowest_empty_orbital": {"eV": 4.64, "percent_on_the_guest": 2}}}}, "HSE06": {"moments_and_shares": "Hirshfeld's and Voronoi's, in our DFT code", "by_charge": {"+4": {"is_settled": false, "nearest_atoms_Å": {"O": [1.85, 1.85, 1.85, 1.85, 1.85, 1.85]}, "largest_move_of_a_host_atom_Å": 0.44, "the_cell's_moment_μB": 0, "highest_filled_orbital": {"eV": -0.18, "percent_on_the_guest": 0}, "lowest_empty_orbital": {"eV": 3.06, "percent_on_the_guest": 50}}, "+3": {"is_settled": false, "nearest_atoms_Å": {"O": [1.86, 1.86, 1.9, 1.9, 2.03, 2.03]}, "largest_move_of_a_host_atom_Å": 0.41, "the_cell's_moment_μB": 1, "moment_on_the_guest_μB": 0.83, "highest_filled_orbital": {"eV": 0.3, "percent_on_the_guest": 24}, "lowest_empty_orbital": {"eV": 3.04, "percent_on_the_guest": 51}}, "+2": {"is_settled": false, "nearest_atoms_Å": {"O": [2.01, 2.01, 2.02, 2.02, 2.02, 2.02], "Ga": [2.32, 2.31]}, "largest_move_of_a_host_atom_Å": 0.37, "the_cell's_moment_μB": 2, "moment_on_the_guest_μB": 1.63, "highest_filled_orbital": {"eV": 0.37, "percent_on_the_guest": 27}, "lowest_empty_orbital": {"eV": 5.69, "percent_on_the_guest": 1}}, "+1": {"is_settled": false, "nearest_atoms_Å": {"O": [2.03, 2.03, 2.07, 2.08, 2.18, 2.27], "Ga": [2.21, 2.25]}, "largest_move_of_a_host_atom_Å": 0.29, "the_cell's_moment_μB": 1, "moment_on_the_guest_μB": 0.91, "highest_filled_orbital": {"eV": 3.27, "percent_on_the_guest": 76}, "lowest_empty_orbital": {"eV": 5.75, "percent_on_the_guest": 2}}}}, "DD-RSH-CAM": {"moments_and_shares": "Hirshfeld's and Voronoi's, in our DFT code", "by_charge": {"+4": {"is_settled": false, "nearest_atoms_Å": {"O": [1.83, 1.83, 1.83, 1.83, 1.83, 1.83]}, "largest_move_of_a_host_atom_Å": 0.44, "the_cell's_moment_μB": 0, "highest_filled_orbital": {"eV": -0.21, "percent_on_the_guest": 0}, "lowest_empty_orbital": {"eV": 4.96, "percent_on_the_guest": 53}}, "+3": {"is_settled": false, "nearest_atoms_Å": {"O": [1.85, 1.85, 1.89, 1.89, 2.02, 2.02]}, "largest_move_of_a_host_atom_Å": 0.42, "the_cell's_moment_μB": 1, "moment_on_the_guest_μB": 1.06, "highest_filled_orbital": {"eV": -0.08, "percent_on_the_guest": 8}, "lowest_empty_orbital": {"eV": 4.33, "percent_on_the_guest": 48}}, "+2": {"is_settled": false, "nearest_atoms_Å": {"O": [2.01, 2.01, 2.01, 2.01, 2.01, 2.01], "Ga": [2.33, 2.33]}, "largest_move_of_a_host_atom_Å": 0.39, "the_cell's_moment_μB": 2, "moment_on_the_guest_μB": 1.76, "highest_filled_orbital": {"eV": -0.01, "percent_on_the_guest": 11}, "lowest_empty_orbital": {"eV": 7.02, "percent_on_the_guest": 1}}}}}, "structure": {"host": {"relaxed_in": "r²SCAN", "relaxed_by": "our DFT code", "cell": {"a": 4.986, "c": 13.444}, "sites": [["Ga", "12c", 0, 0, 0.1446], ["O", "18e", 0.3036, 0, 0.25]], "starting_structure": "a measured one from the Crystallography Open Database"}, "defect_in_r²SCAN": {"supercell_vectors_Å": [[-4.986, -8.635, 0.0], [-9.971, 0.0, 0.0], [-4.986, -2.878, -8.962]], "the_16_nearest_atoms_from_the_guest_by_charge_Å": {"+4, not settled": [["O", -0.75, 1.35, -1.05], ["O", 0.75, -1.35, 1.05], ["O", 0.79, 1.33, 1.06], ["O", -1.55, 0.02, 1.05], ["O", 1.55, -0.02, -1.05], ["O", -0.79, -1.33, -1.06], ["Ga", 0.0, 0.0, -2.38], ["Ga", 0.0, -0.01, 2.38], ["Ga", -0.03, 2.96, 0.31], ["Ga", 2.56, 1.5, -0.31], ["Ga", -2.58, 1.46, -0.31], ["Ga", 0.02, -2.96, -0.31], ["Ga", 2.58, -1.46, 0.31], ["Ga", -2.56, -1.51, 0.31], ["O", -3.22, -0.16, -1.11], ["O", -1.74, 2.7, 1.11]], "+3, not settled": [["O", 0.74, -1.37, 1.05], ["O", -0.75, 1.37, -1.05], ["O", -0.84, -1.35, -1.08], ["O", 0.84, 1.35, 1.08], ["O", 1.67, -0.06, -1.15], ["O", -1.67, 0.07, 1.15], ["Ga", -0.03, 0.01, 2.35], ["Ga", 0.03, -0.01, -2.35], ["Ga", -2.55, -1.48, 0.33], ["Ga", 2.55, 1.48, -0.33], ["Ga", -0.01, 2.95, 0.31], ["Ga", 0.01, -2.95, -0.31], ["Ga", 2.57, -1.45, 0.28], ["Ga", -2.57, 1.45, -0.28], ["O", -3.22, -0.15, -1.1], ["O", 3.22, 0.15, 1.1]], "+2, not settled": [["O", -0.77, 1.48, -1.13], ["O", 0.77, -1.49, 1.13], ["O", -0.91, -1.41, -1.13], ["O", 0.9, 1.41, 1.13], ["O", 1.67, -0.08, -1.13], ["O", -1.67, 0.08, 1.13], ["Ga", 0.0, 0.0, 2.31], ["Ga", 0.0, 0.0, -2.31], ["Ga", 2.54, -1.46, 0.31], ["Ga", 0.0, 2.93, 0.31], ["Ga", 2.54, 1.47, -0.31], ["Ga", -2.54, 1.46, -0.31], ["Ga", 0.0, -2.93, -0.31], ["Ga", -2.54, -1.47, 0.31], ["O", 1.49, 2.86, -1.11], ["O", -1.49, -2.86, 1.11]], "+1, not settled": [["O", -0.89, -1.45, -1.09], ["O", -0.72, 1.55, -1.08], ["O", 0.85, -1.52, 1.12], ["O", 1.02, 1.42, 1.13], ["O", -1.77, 0.1, 1.26], ["Ga", 0.16, 0.0, -2.2], ["Ga", 0.03, 0.0, 2.25], ["O", 1.94, -0.1, -1.21], ["Ga", -2.48, 1.46, -0.24], ["Ga", -2.47, -1.46, 0.35], ["Ga", 0.06, 2.91, 0.33], ["Ga", 0.08, -2.92, -0.28], ["Ga", 2.61, -1.44, 0.29], ["Ga", 2.61, 1.46, -0.3], ["O", -3.16, -0.13, -1.07], ["O", -1.43, -2.87, 1.15]]}}}, "notes": {"on all the methods": ["Charges from +4 to 0 were calculated, in a supercell of 80 atoms whose images lie 10.0 Å apart. There, at one mean-value k-point, away from Γ, VASP relaxed 25 defect structures with PBEsol, and then, with r²SCAN, the best at each charge that the defect held. A relaxation stops, often at its first step in the second functional, once it is predicted to gain under 4 meV more in the first or 8 meV in the second (16 after its first step), and that gain is counted. One that runs out of steps may have up to 50 meV left. The size correction (after Kumagai and Oba) uses a static permittivity of 12.3 to 18.1 by axis.", "No charge more positive than +4 was calculated, though it may reach one, so a level may be missing, and the formation energy too high.", "Only its likeliest places were calculated, so a lower one may have been missed.", "A guest that takes a host atom's site, and leaves that atom between the others, can count as this defect too, but the search often misses such forms. The values aren't compared with those of the two as separate defects, which may cost less.", "Only the nearest neighbours are listed, so longer bonds may be left out.", "Every value leaves out spin–orbit coupling, which in r²SCAN hardly changes the host's gap.", "The host was relaxed with its symmetry kept. On a coarser k-mesh that both codes took, VASP's gap with the supercell's PAW files differs from our DFT code's in HSE06 by −0.019 eV (−0.4%), and in DD-RSH-CAM by −0.041 eV (−0.7%). The conduction-band bottom is set by our DFT code's gap, so depths below it from VASP's cells would change by as much against VASP's own.", "DD-RSH-CAM's share of exact exchange comes from the electronic permittivity in r²SCAN, and wasn't made self-consistent. Fitted to the screening in the random-phase approximation on r²SCAN's bands, its inverse range is 1.53 Å⁻¹.", "The search can miss a lower structure. In the quickest 59 settled defects of a random sample, twelve further random starting structures at each charge that they held lowered the least energy at some Fermi level by over 0.1 eV in 8, in r²SCAN's first supercell, and by up to 1.3 eV (26% of that gap). This record's search had no such random structures.", "To scale any error here, 0.1 eV is 2.2% of this crystal's gap in HSE06. The tests and other runs of ours that the methods' notes cite mostly used earlier builds of the programs."], "on r²SCAN": ["The band edges are HSE06's, by our DFT code, 4.6 eV apart, with the top placed by VASP. Aligned by the mean electrostatic potential, HSE06's valence-band top lies 0.80 eV below r²SCAN's, and its conduction-band bottom 0.29 eV above r²SCAN's, whose gap is 3.54 eV with the supercell's settings. Unless it is said below, a deep level stays put while those edges move, so its depth changes by that edge's shift.", "The defect's levels aren't settled, since at a charge of +1 a run didn't finish or didn't settle.", "The study goes on without counting those runs of the defect, so none of the numbers below is settled. As the Fermi level rises through the gap, the defect's charge goes from +4 to +3, then +2, then +1, then 0. (+4/+3) lies 1.00 eV above the valence-band top and 3.64 eV below the conduction-band bottom. (+3/+2) lies 1.26 eV above the valence-band top and 3.38 eV below the conduction-band bottom. (+2/+1) lies 4.35 eV above the valence-band top and 0.29 eV below the conduction-band bottom. (+1/0) isn't settled: at a charge of 0, a further electron may well be held like the one before it, but this method can't show by how much. It isn't known whether the defect can turn negative.", "At a charge of +2, with two unpaired electrons and 78% of the atoms' spin on one Ni, it has 6 O at 2.02 Å and 2 Ga at 2.31 Å. At a charge of +1, with one unpaired electron and 81% of the atoms' spin on one Ni, it has 6 O at 2.02 to 2.29 Å and 2 Ga at 2.21 to 2.25 Å. At a charge of +3, with one unpaired electron and 72% of the atoms' spin on one Ni, it has 6 O at 1.88 to 2.03 Å. At a charge of +4, it has 6 O at 1.87 Å.", "Formation energy, not settled: 1.00 eV with the Fermi level in mid-gap (−5.90 eV at the valence-band top and 5.34 eV or less at the conduction-band bottom), under the conditions of growth that favour the defect most, with a chemical potential, counted from the element at 0 K, of −0.03 eV for Ni, in equilibrium with solid Ni₃Ga from the Materials Project and solid NiGa₂O₄ from OQMD. Where the energy is below zero, the defect would form until it had moved the Fermi level.", "At a charge of +3 the defect can capture an electron from the conduction-band bottom, which frees 3.38 eV. Its luminescence isn't settled, since its levels aren't, so these numbers are only for information. The atoms then move, by 1.7 amu^½ Å in mass-weighted distance, and give 1.19 eV to phonons, so the emission peaks at 2.19 eV. Of that relaxation, 0.32 eV is the correction for the cell's size, mostly for the ions' polarisation beyond it. The motion and its forces are only those within the cell. By the forces that set off that motion, the phonons' mean energy is 70 meV, and so the Huang–Rhys factor is 17. That makes the band 0.68 eV wide at half its height in the cold, and 0.72 eV at 300 K. The two states' parabolas cross 1.0 eV up, which is the classical barrier to capture without light. Any error in HSE06's gap passes into these energies.", "At a charge of +1 at least one starting structure didn't settle, or moved atoms too far out for this cell, and is left out. Where Ni has a partly filled d or f shell, its levels are less sure, since r²SCAN misplaces such a shell.", "These further numbers aren't settled. By r²SCAN's own states, at +4, +3, +2, +1 and 0, (+1/0) lies 0.09 eV inside the conduction band.", "The chemical potentials rest on energies at 0 K in r²SCAN, by our DFT code, of the elements, the host and any competing phases, each relaxed within its symmetry and searched for lower magnetic states in small cells. Those phases were picked from lists of known and predicted crystals by earlier calculations and learned potentials' estimates, so one may have been missed. Unmeasured cells that seem to be only the host with a little of the guest weren't counted.", "The potentials depend on a compound of which our lists have no measured structure. If it isn't really so stable, the defect would usually cost less."], "on HSE06": ["The defect's levels aren't settled, since at a charge of +1 a run didn't finish or didn't settle. The study goes on without counting those runs of the defect, so none of the numbers below is settled.", "Our DFT code then relaxed the perfect cell and five of the defect's structures in HSE06, on the same lattice. The perfect cell's atoms hardly moved. The valence-band top and the gap of 4.64 eV are HSE06's by our DFT code for the crystal's own cell, whose atoms were relaxed likewise, but on a k-mesh and with its symmetry kept. That hardly changed the gap.", "At each structure's end our DFT code searched for a lower electronic state, with the net spin free. The atoms were held in that search, so it can miss a state that is lower only once they have moved. For the states that count it found none more than 0.03 eV lower.", "As the Fermi level rises through the gap, the defect's charge goes from +4 to +3, then +2, then +1, then 0. (+4/+3) lies 0.61 eV above the valence-band top and 4.03 eV below the conduction-band bottom. (+3/+2) lies 0.92 eV above the valence-band top and 3.72 eV below the conduction-band bottom. (+2/+1) lies 4.36 eV above the valence-band top and 0.28 eV below the conduction-band bottom. (+1/0) isn't settled: at a charge of 0, a further electron may well be held like the one before it, but this method can't show by how much. It isn't known whether the defect can turn negative.", "Counting from the valence-band top, the study from r²SCAN's energies, in the same gap, has (+4/+3) at 1.00 eV; (+3/+2) at 1.26 eV; (+2/+1) at 4.35 eV; (+1/0) not settled.", "At a charge of +2, with two unpaired electrons and 81% of the atoms' spin on one Ni, it has 6 O at 2.02 Å and 2 Ga at 2.32 Å. At a charge of +3, with one unpaired electron and 76% of the atoms' spin on one Ni, it has 6 O at 1.86 to 2.03 Å. At a charge of +1, with one unpaired electron and 86% of the atoms' spin on one Ni, it has 6 O at 2.03 to 2.27 Å and 2 Ga at 2.21 to 2.25 Å. At a charge of +4, it has 6 O at 1.85 Å.", "The defect's own relaxation in HSE06 gained 0.06 eV at +4, 0.04 eV at +3, 0.02 eV at +2, 0.02 eV at +1 and 0.08 eV at 0.", "At a charge of +3 the defect can capture an electron from the conduction-band bottom, which frees 3.72 eV. Its luminescence isn't settled, since its levels aren't, so these numbers are only for information. The atoms then move, by 1.9 amu^½ Å in mass-weighted distance, and give 1.33 eV to phonons, so the emission peaks at 2.39 eV. Of that relaxation, 0.29 eV is the correction for the cell's size, mostly for the ions' polarisation beyond it. The motion and its forces are only those within the cell. By the forces that set off that motion, the phonons' mean energy is 74 meV, and so the Huang–Rhys factor is 18. That makes the band 0.74 eV wide at half its height in the cold, and 0.78 eV at 300 K. The two states' parabolas cross 1.1 eV up, which is the classical barrier to capture without light. Any error in HSE06's gap passes into these energies.", "At a charge of +1 at least one starting structure didn't settle, or moved atoms too far out for this cell, and is left out. Where Ni has a partly filled d or f shell, its levels are less sure, since its starting structures and spins come from semilocal functionals, and a hybrid too can misplace such a shell.", "These further numbers aren't settled. By HSE06's own states, at +4, +3, +2, +1 and 0, (+1/0) lies 0.53 eV inside the conduction band."], "on DD-RSH-CAM": ["The defect's levels aren't settled, since at a charge of +1 a run didn't finish or didn't settle. The study goes on without counting those runs of the defect, so none of the numbers below is settled.", "Our DFT code then relaxed the perfect cell and five of the defect's structures in DD-RSH-CAM, on the same lattice. The perfect cell's atoms moved by up to 0.01 Å, which gained 0.00 eV, and the defect's structures were given the same moves beforehand. The valence-band top and the gap of 5.89 eV are DD-RSH-CAM's by our DFT code for the crystal's own cell, whose atoms were relaxed likewise, but on a k-mesh and with its symmetry kept. That hardly changed the gap. DD-RSH-CAM's share of exact exchange falls from 100% at short range to 25% at long range, which is the inverse of the crystal's electronic permittivity, and is half way between at 0.3 Å.", "At each structure's end our DFT code searched for a lower electronic state, with the net spin free. The atoms were held in that search, so it can miss a state that is lower only once they have moved. At a charge of 0 the state that counts is that search's, with opposed moments and no net spin, and lies 0.09 eV below the state with no net spin from which the search began, which is part of its gain on relaxing.", "As the Fermi level rises through the gap, the defect's charge goes from +4 to +3, then +2, then +1, then 0. (+4/+3) lies 0.51 eV above the valence-band top and 5.38 eV below the conduction-band bottom. (+3/+2) lies 0.90 eV above the valence-band top and 4.99 eV below the conduction-band bottom. (+2/+1) isn't settled: at a charge of +1, a state that holds its electron may be missing. (+1/0) isn't settled: at a charge of +1, a state that holds its electron may be missing. It isn't known whether the defect can turn negative.", "Counting from the valence-band top, the study from r²SCAN's energies, in HSE06's gap of 4.6 eV, has (+4/+3) at 1.00 eV; (+3/+2) at 1.26 eV; (+2/+1) at 4.35 eV; (+1/0) not settled. That puts (+4/+3) 3.64 eV, (+3/+2) 3.38 eV and (+2/+1) 0.29 eV below HSE06's conduction-band bottom.", "At a charge of +2, with two unpaired electrons and 87% of the atoms' spin on one Ni, it has 6 O at 2.01 Å and 2 Ga at 2.33 Å. At a charge of +3, with one unpaired electron and 74% of the atoms' spin on one Ni, it has 6 O at 1.85 to 2.02 Å. At a charge of +4, it has 6 O at 1.83 Å.", "The defect's own relaxation in DD-RSH-CAM gained 0.16 eV at +4, 0.08 eV at +3, 0.04 eV at +2, 0.06 eV at +1 and 0.54 eV at 0.", "At a charge of +3 the defect can capture an electron from the conduction-band bottom, which frees 4.99 eV. Its luminescence isn't settled, since its levels aren't, so these numbers are only for information. The atoms then move, by 1.9 amu^½ Å in mass-weighted distance, and give 1.52 eV to phonons, so the emission peaks at 3.48 eV. Of that relaxation, 0.33 eV is the correction for the cell's size, mostly for the ions' polarisation beyond it. The motion and its forces are only those within the cell. By the forces that set off that motion, the phonons' mean energy is 77 meV, and so the Huang–Rhys factor is 20. That makes the band 0.80 eV wide at half its height in the cold, and 0.85 eV at 300 K. The two states' parabolas cross 2.0 eV up, which is the classical barrier to capture without light. Any error in DD-RSH-CAM's gap passes into these energies.", "At a charge of +1 at least one starting structure didn't settle, or moved atoms too far out for this cell, and is left out. Where Ni has a partly filled d or f shell, its levels are less sure, since its starting structures and spins come from semilocal functionals, and a hybrid too can misplace such a shell.", "These further numbers aren't settled. By DD-RSH-CAM's own states, at +4, +3, +2, +1 and 0, (+2/+1) lies 0.36 eV inside the conduction band, and (+1/0) lies 1.11 eV inside the conduction band."]}, "run_times": ["HSE06 single point, with a search for lower states, in our DFT code (80 atoms): 212 s on 8 vCPUs (AMD EPYC).", "HSE06 relaxation, with a search for lower states, in our DFT code (80 atoms): 111 s on 8 vCPUs (AMD EPYC).", "HSE06 band edges of the host in our DFT code (10 atoms): 11 s on 16 vCPUs (AMD EPYC).", "HSE06 relaxation of the host's own cell in our DFT code (10 atoms): 19 s on 8 vCPUs (AMD EPYC).", "HSE06 relaxation, with a search for lower states, in our DFT code, 5 runs (81 atoms): 15 to 25 s each on one H200.", "DD-RSH-CAM single point, with a search for lower states, in our DFT code (80 atoms): 341 s on 8 vCPUs (AMD EPYC).", "DD-RSH-CAM relaxation, with a search for lower states, in our DFT code (80 atoms): 235 s on 8 vCPUs (AMD EPYC).", "DD-RSH-CAM band edges of the host in our DFT code (10 atoms): 16 s on 16 vCPUs (AMD EPYC).", "DD-RSH-CAM relaxation of the host's own cell in our DFT code (10 atoms): 51 s on 8 vCPUs (AMD EPYC).", "DD-RSH-CAM band edges of the host in our DFT code (10 atoms): 34 s on 8 vCPUs (AMD EPYC).", "DD-RSH-CAM relaxation, with a search for lower states, in our DFT code, 5 runs (81 atoms): 38 to 62 s each on one H200.", "HSE06 single point, with a search for lower states, in our DFT code (81 atoms): 13 s on one H200.", "DD-RSH-CAM single point, with a search for lower states, in our DFT code (81 atoms): 25 s on one H200."]}